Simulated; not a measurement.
{"formula": "Ru2RhAl3", "space_group": "P4/mmm", "property": "plasma frequency and Fermi velocity", "method": {"name": "r²SCAN", "program": "The DFT code and BoltzTraP2 26.3.1", "known_error": "In our tests on 28 metals, its plasma frequencies missed the measured ones by 13% in the median and were mostly too high, most of all in the magnets Fe and FeSn, at 1.7 and 2.6 times the measured."}, "notes": ["BoltzTraP2 interpolated the bands from 576 irreducible k-points. The sums over the Fermi surface are at 300 K, without spin–orbit coupling. The plasma frequency is Drude's, unscreened. All electrons are taken to have one mean free path λ, which isn't calculated. Correlations that make electrons heavier are left out."], "caution": "The crystal's structure or ground state is in some doubt; see the notes after the results.", "structure": {"cell": {"a": 2.977, "c": 8.959}, "sites": [["Ru", "2g", 0, 0, 0.333], ["Rh", "1a", 0, 0, 0], ["Al", "1d", 0.5, 0.5, 0.5], ["Al", "2h", 0.5, 0.5, 0.1709]], "relaxed_in": "r²SCAN", "starting_structure": "a calculated one from the Open Quantum Materials Database"}, "values": {"plasma_frequency_eV": 6.42, "rms_fermi_velocity_1e5_m_per_s": 5.94, "resistivity_times_mean_free_path_1e-16_ohm_m2": 8.28, "lowest_plasma_frequency_eV": 5.77, "highest_plasma_frequency_eV": 6.72, "resistivity_times_mean_free_path_along_best_axis_1e-16_ohm_m2": 7.45, "resistivity_times_mean_free_path_along_worst_axis_1e-16_ohm_m2": 10.7}, "ground_state": {"method": "r²SCAN", "program": "dft", "energy_above_hull_meV_per_atom": 13, "magnetic_order": "none"}, "notes_on_the_results": {"notes": ["The plasma frequency is 6.72 eV in the ab plane and 5.77 along c, with a root mean square of 6.42. On their own k-mesh, these sums have 0.59 states per eV and atom at the Fermi level.", "The resistivity times λ is 7.45 × 10⁻¹⁶ Ω m² in the ab plane and 10.7 along c, with a harmonic mean of 8.28.", "The remaining notes are on the crystal's structure and ground state.", "Another structure of this formula, one built by analogy with a form of LiRu₂Al₃, in space group Cmmm, lies 6 meV per atom below the crystal."]}, "run_times": {"this_property": ["r²SCAN single point with band energies, 4 runs (6 atoms, 588 k-points): from 13 s (bands at 105 k-points) to 17 s (bands at 320 k-points) on 4 vCPUs (AMD EPYC), summing to 57 s.", "r²SCAN single point with band energies (6 atoms, 588 k-points, bands at 576 k-points): 7 s on 16 vCPUs (AMD EPYC).", "BoltzTraP2, band interpolation and Boltzmann transport, 3 runs (6 atoms, 7 bands): from 16 s (105 irreducible k-points) to 20 s (234 irreducible k-points) on 4 vCPUs (AMD EPYC), summing to 52 s.", "Together these used 9.1 vCPU-minutes."]}}